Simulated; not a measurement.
{"subject": "Diffusion of one Ni adatom on W(110) under 3% of biaxial tension", "series": ["Adatoms on W(110) under 3% of biaxial tension, in which the adatom changes", "Ni adatoms on W(110), under strain, in which the biaxial strain changes"], "substrate": "The cell has W₆₄ and one adatom, in 11.28 × 11.28 Å at 109°, and is 22.2 Å high. It was cut from the bcc crystal (a = 3.162 Å in r²SCAN+rVV10), with close-packed rows along x, and its lowest 32 atoms are held. The clean slab was relaxed in each semilocal method, also from one random shake, which found nothing lower by over 0.02 eV. No other reconstruction was tried, whatever the real face does.", "method": {"r²SCAN+rVV10": "Plane-wave PAW in the DFT code, with a cutoff of 510 eV (the middle of a smooth one), 3 × 3 k-points centred on Γ, Gaussian smearing of 0.15 eV extrapolated to zero, and a dipole correction. Spin is collinear, with a free moment. Each site and saddle is converged to 0.03 eV/Å on DFT's own forces, and each saddle's DFT curvature along its path is negative or nearly zero, unless a doubt says otherwise. Forces had an SCF tolerance of 1e-6 eV an atom, which is looser than the default. Each energy had the default, and the program's search for lower electronic states.", "PBEsol": "Converged in the same way at its own lattice constant (-0.2%), with a cutoff of 420 eV. Its points began at r²SCAN+rVV10's, and it had no search of its own for other sites or paths.", "RPBE": "Converged in the same way at its own lattice constant (+1.1%), with a cutoff of 420 eV. Its points began at r²SCAN+rVV10's, and it had no search of its own for other sites or paths.", "search": "The learned potential PET-OMat-S v1.0.0, corrected to this case's 9 r²SCAN+rVV10 points, proposed the structures. From 6 unlike places it found 1 site and traced 2 paths between sites, and 6 exchanges with one surface atom, of which DFT followed the lowest if it came within about 0.6 eV of the hops. Every energy here is DFT's, but which sites a saddle joins, and the stability of each point in other directions, rest on that corrected potential. An exchange that DFT didn't follow can still end far below the adatom's lowest site.", "left_out": "The energies have no zero-point or thermal part, and no spin–orbit coupling. The cell is neutral, and the surface has no defects but those named."}, "known_errors": ["No measurement on a strained, capped, alloyed or partly covered metal was compared. Against 87 measured barriers on flat faces, mostly of metals, r²SCAN+rVV10's median error is 26% (0.08 eV), more often too high than too low, which misses our mark of 20%. Between cases that share an adatom or a substrate and differ by over 0.1 eV, it has the right order in 169 of 186 pairs, with a mean error of 47% of the mean difference. The measurements have errors too, and those of different laboratories sometimes differ severalfold. On the 67 that all three have, the median errors are 25% in r²SCAN+rVV10, 26% in PBEsol and 19% in RPBE.", "Against 26 measured adsorption energies of metal atoms, nearly all on metals, r²SCAN+rVV10's median error is 26% (0.53 eV; always guessing the measured median gives 15%), and it binds too strongly in 21. That misses our mark of 10%.", "A harder search from other starts, begun on another potential, was made for 24 random cases of this sort. It changed none of 31 barriers by over 0.03 eV, and 2 more had a value in only one of the searches. Rearranged structures are only met by chance, and it met one over 0.1 eV below the usual search's lowest in 1 of those cases. In one its lowest site was 1.6 eV (20%) higher.", "In 15 random cases on flat metals, two more layers with a finer k-mesh and more vacuum changed barriers by a mean of 0.01 eV (2% of their mean size) and at most 0.03 eV, and adsorption energies by a mean of 0.04 eV (1% or less of their mean size) and at most 0.14 eV. In 1 case the larger cell gave no barrier. In one more the two cells' lowest sites were unlike structures, 2.8 eV apart.", "In 11 random cases on flat metals, a wider cell changed barriers by a mean of 0.01 eV (3% of their mean size) and at most 0.07 eV, and adsorption energies by a mean of 0.04 eV (1% of their mean size) and at most 0.11 eV. In one more the two cells' lowest sites were unlike structures, 1.1 eV apart."], "meanings": "An adsorption energy is from the clean slab and the free atom, and is negative where the atom binds. A barrier for hopping is the highest saddle on the lowest route that was found from the adatom's lowest site to a copy of it, less that site's energy. A structure counts as rearranged, and not as a site, if an atom of the slab has left its place, or if the adatom lies over 2 Å below where it would touch the slab from above (by covalent radii).", "energies_eV": {"barrier for hopping, in the easiest direction": {"r²SCAN+rVV10": 0.484, "PBEsol": 0.5, "RPBE": 0.426}, "adsorption energy": {"r²SCAN+rVV10": -4.789, "PBEsol": -5.489, "RPBE": -4.364}}, "agreement_between_methods": ["The barrier for hopping spans 0.074 eV among these 3 methods, or 16% of their mean size.", "The adsorption energy spans 1.125 eV among these 3 methods, or 23% of their mean size.", "They agree on the sign of each energy that more than one of them gives."], "rates_per_second": {"about": "At 25, 100, 250 and 400 °C, for crossing one copy of that saddle from the site that its barrier counts from, by transition-state theory with no tunnelling or recrossing. Every method takes r²SCAN+rVV10's prefactors, which treat the adatom alone, on a held slab, as a quantum harmonic oscillator. The prefactors haven't been checked against measurements, and an error of 0.1 eV in a barrier changes a rate 49-fold at 25 °C and 5.6-fold at 400 °C.", "hopping, in the easiest direction": {"prefactor": "8.2e11, 8.2e11, 8.3e11, 8.3e11 (from vibrations of 0.9, 4.5 and 6.4 THz at the site, and 4.4 and 7.2 THz across the saddle)", "r²SCAN+rVV10": "5.4e3, 2.4e5, 1.8e7, 2.0e8", "PBEsol": "2.9e3, 1.5e5, 1.3e7, 1.5e8", "RPBE": "5.2e4, 1.5e6, 6.5e7, 5.3e8", "fastest_over_slowest": "18, 10, 5.2, 3.6"}}, "routes_in_r²SCAN+rVV10": {"barrier for hopping, in the easiest direction": "Routes of this height span the whole plane. On the corrected potential one of them has 1 move, of 2.8 Å, and advances by (-0.9, 2.7) Å."}, "sites_and_saddles_in_r²SCAN+rVV10": {"lowest site": {"place": "a long bridge (the lattice's own site)", "nearest_neighbours_A": "2 W at 2.39, 1 W at 2.78, 1 W at 2.84", "height_over_the_clean_slab's_outermost_atom_A": 1.69, "most_displaced_atom_of_the_slab": "W, by 0.08 Å", "adatom's_Bader_charge_e": -0.42, "adatom's_Hirshfeld_moment_muB": 0.49, "cell's_moment_muB": 0.82, "change_in_the_work_function_eV": -0.15, "atoms_around_the_adatom_A": "Ni 0.00 0.00 0.00; W -0.95 -1.42 -1.67; W 1.02 1.37 -1.67; W -1.83 1.29 -1.64; W 1.89 -1.34 -1.65; W 0.03 -0.02 -3.78"}, "saddle of the hop": {"energy_over_the_lowest_site_eV": 0.484, "place": "a short bridge", "nearest_neighbours_A": "2 W at 2.34", "height_over_the_clean_slab's_outermost_atom_A": 1.81, "most_displaced_atom_of_the_slab": "W, by 0.08 Å", "adatom's_Bader_charge_e": -0.36, "adatom's_Hirshfeld_moment_muB": 0.0, "change_in_the_work_function_eV": -0.18, "adatom's_rough_share_of_the_motion_along_the_path": 0.98, "atoms_around_the_adatom_A": "Ni 0.00 0.00 0.00; W -0.48 1.41 -1.80; W 0.48 -1.41 -1.80; W -2.34 -1.33 -1.77; W 2.34 1.33 -1.77; W -3.29 1.34 -1.79; W 3.29 -1.34 -1.79; W -1.41 -0.01 -3.89; W 1.41 0.01 -3.89"}}, "clean_surface": {"work_function_eV": {"r²SCAN+rVV10": 4.85, "PBEsol": 4.8, "RPBE": 4.55}, "top_layer's_d_band_centre_from_the_Fermi_level_eV": {"r²SCAN+rVV10": {"W": 0.07}}}, "free_atom": {"moment_muB": {"r²SCAN+rVV10": 2.0, "PBEsol": 2.0, "RPBE": 2.0}}, "run_times": ["r²SCAN+rVV10 relaxation of a bulk metal in the DFT code (1 atoms): 9 s on 8 vCPUs (AMD EPYC).", "r²SCAN+rVV10 relaxation of a clean slab (64 atoms): 387 s on 16 vCPUs (AMD EPYC).", "search for sites and paths on the learned potential PET-OMat-S v1.0.0 (65 atoms): 66 s on 8 vCPUs (Intel Xeon).", "r²SCAN+rVV10 single points that steer the search in the DFT code, 3 runs (65 atoms): 14 to 18 s each on one H100.", "search for sites and paths on the learned potential PET-OMat-S v1.0.0, corrected to the DFT points so far, 3 runs (65 atoms): 69 to 175 s each on 8 vCPUs (AMD EPYC, Intel Xeon).", "r²SCAN+rVV10 points that settle a minimum, and its search for lower states, in the DFT code (65 atoms): 45 s on one H100.", "r²SCAN+rVV10 points that settle a saddle, and its search for lower states, in the DFT code (65 atoms): 58 s on one H100.", "r²SCAN+rVV10 single point of a clean slab, with the search for lower states, in the DFT code (64 atoms): 1,008 s on 16 vCPUs (AMD EPYC 9755).", "r²SCAN+rVV10 states of a free atom in the DFT code (1 atoms): 150 s on 8 vCPUs (AMD EPYC).", "r²SCAN+rVV10 single points for the adatom's vibrations in the DFT code, 2 runs (65 atoms): 26 to 54 s each on one H100.", "PBEsol relaxation of a bulk metal in the DFT code (1 atoms): 8 s on 8 vCPUs (AMD EPYC).", "PBEsol relaxation of a clean slab, 2 runs (64 atoms): 20 to 214 s each on 16 vCPUs (AMD EPYC).", "PBEsol single point of a clean slab, with the search for lower states, in the DFT code (64 atoms): 203 s on 16 vCPUs (AMD EPYC).", "PBEsol states of a free atom in the DFT code (1 atoms): 58 s on 8 vCPUs (AMD EPYC).", "PBEsol points that settle a minimum, and its search for lower states, in the DFT code (65 atoms): 34 s on one H100.", "PBEsol points that settle a saddle, and its search for lower states, in the DFT code (65 atoms): 33 s on one H100.", "RPBE relaxation of a bulk metal in the DFT code (1 atoms): 7 s on 8 vCPUs (AMD EPYC).", "RPBE relaxation of a clean slab, 2 runs (64 atoms): 21 to 214 s each on 16 vCPUs (AMD EPYC).", "RPBE single point of a clean slab, with the search for lower states, in the DFT code (64 atoms): 213 s on 16 vCPUs (AMD EPYC).", "RPBE states of a free atom in the DFT code (1 atoms): 18 s on 8 vCPUs (AMD EPYC).", "RPBE points that settle a minimum, and its search for lower states, in the DFT code (65 atoms): 52 s on one H100.", "RPBE points that settle a saddle, and its search for lower states, in the DFT code (65 atoms): 36 s on one H100."]}